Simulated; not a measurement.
{"formula": "Ca4PrO(BO3)3", "space_group": "Cm", "property": "the electronic and static permittivities, Born charges and optical vibrations at Γ", "method": {"name": "the dielectric response, starting from the crystal as relaxed in HSEsol", "program": "our DFT code", "run_in": "HSEsol", "as_run": ["Our DFT code calculated the response to a field and the vibrations at Γ by perturbation theory in HSEsol, for the relaxed crystal. The force constants come from a coarser k-mesh than usual, and are corrected by the change that r²SCAN shows between the two."], "by_quantity": ["birefringence: HSEsol, of the electrons alone, at long wavelengths; in size", "refractive index: HSEsol, of the electrons alone, at long wavelengths"], "in_general": "Perturbation theory gives the electronic permittivity and, except in most magnets, the Born charges. Where it can't take the ground state's functional, another stands in. Harmonic vibrations give the ions' part. Against measurements, r²SCAN's electronic permittivity was typically 5% off (HSE06's 2%), at worst 31% high or 66% low, and the top frequency 3%. Across 120 crystals, r²SCAN's static permittivity was typically 4% off below 20, and 21% above. Our DFT code gives the electrons' response and force constants. A repeat uses VASP. Our own scripts take slopes where runs give only forces or Berry phases, impose symmetry and sum rules, find the modes, and apply Gonze and Lee's formulas.", "caveats": ["Our PAW files hold the 4f electrons of Pr in the core, as those of a trivalent ion, so its 4f moments and levels are left out unless a method treats that shell by name."]}, "notes": ["Our DFT code calculated the response to a field and the vibrations at Γ by perturbation theory in HSEsol, for the relaxed crystal. The force constants come from a coarser k-mesh than usual, and are corrected by the change that r²SCAN shows between the two."], "caution": "Some of these results are doubtful; see the notes after them.", "structure": {"cell": {"a": 8.084, "b": 15.878, "c": 3.587, "beta": 101.4}, "sites": [["Ca", "4b", 0, 0.1138, 0], ["Ca", "4b", 0.1278, 0.3185, 0.3373], ["Pr", "2a", 0.3551, 0, 0.6677], ["B", "2a", 0.7396, 0, 0.3754], ["B", "4b", 0.3118, 0.1953, 0.7572], ["O", "2a", 0.1748, 0, 0.0854], ["O", "2a", 0.5664, 0, 0.2776], ["O", "4b", 0.1582, 0.8309, 0.5576], ["O", "4b", 0.3248, 0.4249, 0.424], ["O", "4b", 0.3228, 0.2704, 0.9461], ["O", "4b", 0.4536, 0.1466, 0.7622]], "relaxed_in": "HSEsol", "starting_structure": "a measured one from the Crystallography Open Database"}, "values": {"electronic_permittivity": 2.95, "static_permittivity": null, "refractive_index": 1.717, "birefringence": 0.032, "lowest_optical_vibration_at_Γ_in_cm⁻¹": -32, "highest_vibration_at_Γ_without_the_longitudinal_shift_in_cm⁻¹": 1384, "highest_vibration_at_Γ_with_the_longitudinal_shift_in_cm⁻¹": 1397}, "notes_on_the_results": {"notes": ["Electronic permittivity ε∞, with the ions held: 2.97 along b, and from 2.88 to 2.99 in the plane of a and c, with a mean of 2.95. Well below the gap and above the vibrations, the mean gives a refractive index of 1.717, and the birefringence is 0.032.", "Born charges in e, as means over directions, with their range over an element's sites: Ca +2.37 to +2.41, Pr +3.81, B +1.94 to +2.11, O −2.38 to −1.85.", "The static permittivity is too unsure to count as a result. A vibration at Γ is imaginary, at 32i cm⁻¹, so in HSEsol the crystal would distort, unless zero-point motion or heat holds it. The ions' response holds only at a minimum. Moving the atoms along the vibration at 32i cm⁻¹ would lower the space group to P1. From the electrons and the real vibrations alone, the static permittivity would be 13.6 along b, and from 8.31 to 9.98 in the plane of a and c, with a mean of 10.6.", "Optical vibrations at Γ, without the longitudinal shift, run from 32i to 1384 cm⁻¹, and number 51. The lowest one's kinetic energy is 53% O, 24% Ca and 24% Pr, and the highest one's 71% B and 29% O. With the field that a long polar wave brings, the highest frequency in any direction is 1397 cm⁻¹.", "By site, the lowest vibration's kinetic energy is 24% Pr, 21% O3, 16% Ca2 and 15% O5."], "on_the_method": {"caveats": ["The static permittivity is too unsure to count as a result. A vibration at Γ is imaginary, at 32i cm⁻¹, so in HSEsol the crystal would distort, unless zero-point motion or heat holds it."]}}, "run_times": {"this_calculation": ["Our DFT code, HSEsol DFPT Γ-point phonons with their ground state (18 atoms, 20 k-points): 22 min on 16 vCPUs (AMD EPYC).", "Our DFT code, r²SCAN DFPT Γ-point phonons with their ground state, 2 runs (18 atoms): 3.2 min (20 k-points) and 5.5 min (48 k-points) on 16 vCPUs (AMD EPYC).", "Our DFT code, HSEsol single point (18 atoms, 10 k-points): 45 s on 16 vCPUs (AMD EPYC).", "Our DFT code, HSEsol DFPT permittivity and Born charges with their ground state (18 atoms, 10 k-points): 2.0 min on 16 vCPUs (AMD EPYC).", "Together these used 8.9 vCPU-hours."]}}